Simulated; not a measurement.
{"formula": "Ca2MnTe3", "space_group": "Cmcm", "property": "Bader charges", "method": {"name": "r²SCAN+rVV10, with Bader's analysis of the density", "program": "our DFT code", "known_error": "In our tests on over 100 crystals, our DFT code's and VASP's mean charges of an element differed by 0.01 e in the median, and by about 0.3 e at most, in perchlorates, where our DFT code's match a calculation with all the electrons."}, "notes": ["A Bader charge is not an oxidation state: in a salt it's usually smaller, and in an alloy it also counts how the atoms share the space.", "Our own script averages the atoms' charges, and gives any maximum of the density on a bond between two like atoms of a non-metal or metalloid to those atoms.", "The values leave out spin–orbit coupling.", "The remaining notes are on the crystal's structure and ground state.", "Without a U, the gap in r²SCAN+rVV10 of a compound with moments on an open d shell can be several times too narrow.", "With spin–orbit coupling a gap in r²SCAN+rVV10 is usually too narrow, so it needn't be nearer the real one than the gap without.", "r²SCAN+rVV10 can choose the wrong magnetic order, or give one to a crystal that really has none."], "caution": "The crystal's structure or ground state is in some doubt; see the notes after the results.", "values": {"mean_charges_e": {"Ca": 1.48, "Mn": 0.84, "Te": -1.27}, "mean_basin_volumes_Å3": {"Ca": 15.1, "Mn": 15.8, "Te": 45.7}}, "structure": {"cell": {"a": 4.328, "b": 14.289, "c": 11.849}, "sites": [["Ca", "4a", 0, 0, 0], ["Ca", "4c", 0, 0.2351, 0.25], ["Mn", "4c", 0, 0.5241, 0.25], ["Te", "4c", 0, 0.9079, 0.25], ["Te", "8f", 0, 0.3545, 0.5767]], "relaxed_in": "r²SCAN+rVV10", "starting_structure": "a calculated one from the Open Quantum Materials Database"}, "ground_state": {"method": "r²SCAN+rVV10", "program": "our DFT code", "energy_above_hull_meV_per_atom": 83, "magnetic_order": "antiferromagnetic"}, "notes_on_the_results": {"notes": ["The remaining notes are on the crystal's structure and ground state.", "The ground state's band edges weren't searched for again with spin–orbit coupling, so its gap with that may be too wide."]}, "run_times": {"this_property": ["Our DFT code, r²SCAN+rVV10 single point with Bader charges (24 atoms, 60 k-points, spin-polarised): 62 s on 16 vCPUs (AMD EPYC)."]}}